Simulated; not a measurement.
{"formula": "SrCaTi2O6", "space_group": "Cmcm", "property": "infrared spectrum", "method": {"name": "r²SCAN, from the harmonic vibrations at Γ and the Born charges", "program": "dft", "known_error": "In our tests of r²SCAN on 200 measured infrared and Raman lines of 41 crystals, half of the frequencies were within 1.6% and nine in ten within 7%, soft ones worst, but no intensity was compared with a measurement."}, "notes": ["By symmetry, the optical modes are 7Ag + 7B1g + 4B2g + 6B3g, seen in Raman spectra alone; 9B1u + 10B2u + 8B3u, seen in infrared spectra alone; and 6Au, seen in neither.", "Only a few kinds of bond are examined in naming a mode's motion, so it may also stretch others.", "The lines are at their harmonic, transverse frequencies, and a negative one is imaginary. Stability away from Γ wasn't calculated. Intensities are areas, averaged over directions and for a mole of the formula as it's written. A relative one has the largest as 100, and is null where symmetry forbids the line. Brackets give the direction of the field that is absorbed. Only the main shares of the kinetic energy are given.", "The remaining notes are on the crystal's structure and ground state.", "The gap in r²SCAN is typically 20 to 30% too narrow, by our tests."], "caution": "Some of these results are doubtful; see the notes after them.", "structure": {"cell": {"a": 7.717, "b": 7.737, "c": 7.742}, "sites": [["Sr", "4c", 0, 0.0093, 0.25], ["Ca", "4c", 0, 0.5115, 0.25], ["Ti", "8d", 0.25, 0.25, 0], ["O", "8e", 0.2229, 0, 0], ["O", "8f", 0, 0.2815, 0.0389], ["O", "8g", 0.2105, 0.7424, 0.25]], "relaxed_in": "r²SCAN", "starting_structure": "a calculated one from the Materials Project"}, "values": {"infrared_active_lines": 27, "strongest_line_cm-1": null, "as_calculated_for_the_unstable_structure": {"strongest_line_cm-1": 63, "its_intensity_km_per_mol": 5885, "total_intensity_km_per_mol": 20727, "highest_polar_longitudinal_frequency_cm-1": 787, "lines": [{"frequency_cm-1": -112, "symmetry": "B3u (∥ a)", "relative_intensity": 92, "raman_active": false, "kinetic_energy": "O 52%, Ti 41%", "motion": "stretches Ti–O"}, {"frequency_cm-1": -72, "symmetry": "B1u (∥ c)", "relative_intensity": 90, "raman_active": false, "kinetic_energy": "O 51%, Ti 36%", "motion": "stretches Ti–O"}, {"frequency_cm-1": 27, "symmetry": "B1g", "relative_intensity": null, "raman_active": true, "kinetic_energy": "O 63%, Ca 24%"}, {"frequency_cm-1": 38, "symmetry": "Au", "relative_intensity": null, "raman_active": false, "kinetic_energy": "Ti 88%", "motion": "stretches Ti–O"}, {"frequency_cm-1": 63, "symmetry": "B2u (∥ b)", "relative_intensity": 100, "raman_active": false, "kinetic_energy": "O 57%, Ti 38%", "motion": "stretches Ti–O"}, {"frequency_cm-1": 91, "symmetry": "B1u (∥ c)", "relative_intensity": 3, "raman_active": false, "kinetic_energy": "Ti 55%, Ca 26%", "motion": "stretches Ti–O"}, {"frequency_cm-1": 94, "symmetry": "Au", "relative_intensity": null, "raman_active": false, "kinetic_energy": "Ti 99%", "motion": "stretches Ti–O"}, {"frequency_cm-1": 115, "symmetry": "Ag", "relative_intensity": null, "raman_active": true, "kinetic_energy": "Sr 54%, O 35%"}, {"frequency_cm-1": 124, "symmetry": "B1u (∥ c)", "relative_intensity": 7, "raman_active": false, "kinetic_energy": "Ti 50%, Ca 23%, Sr 15%"}, {"frequency_cm-1": 130, "symmetry": "B3g", "relative_intensity": null, "raman_active": true, "kinetic_energy": "O 87%"}, {"frequency_cm-1": 135, "symmetry": "B2u (∥ b)", "relative_intensity": 5, "raman_active": false, "kinetic_energy": "Sr 52%, Ca 23%, Ti 22%"}, {"frequency_cm-1": 135, "symmetry": "B3u (∥ a)", "relative_intensity": 6, "raman_active": false, "kinetic_energy": "Ca 52%, Sr 27%"}, {"frequency_cm-1": 153, "symmetry": "Ag", "relative_intensity": null, "raman_active": true, "kinetic_energy": "O 54%, Sr 43%"}, {"frequency_cm-1": 162, "symmetry": "B1g", "relative_intensity": null, "raman_active": true, "kinetic_energy": "Sr 85%"}, {"frequency_cm-1": 168, "symmetry": "B3g", "relative_intensity": null, "raman_active": true, "kinetic_energy": "Sr 55%, Ca 43%"}, {"frequency_cm-1": 177, "symmetry": "B1g", "relative_intensity": null, "raman_active": true, "kinetic_energy": "Ca 75%, O 23%"}, {"frequency_cm-1": 180, "symmetry": "B3u (∥ a)", "relative_intensity": 0, "raman_active": false, "kinetic_energy": "Sr 41%, Ti 28%, Ca 18%"}, {"frequency_cm-1": 182, "symmetry": "B1u (∥ c)", "relative_intensity": 0, "raman_active": false, "kinetic_energy": "Sr 47%, O 26%, Ti 23%"}, {"frequency_cm-1": 183, "symmetry": "Au", "relative_intensity": null, "raman_active": false, "kinetic_energy": "O 87%"}, {"frequency_cm-1": 202, "symmetry": "B2u (∥ b)", "relative_intensity": 2, "raman_active": false, "kinetic_energy": "Ca 48%, Ti 24%, O 16%"}, {"frequency_cm-1": 206, "symmetry": "B3g", "relative_intensity": null, "raman_active": true, "kinetic_energy": "Ca 42%, Sr 38%, O 20%"}, {"frequency_cm-1": 208, "symmetry": "Ag", "relative_intensity": null, "raman_active": true, "kinetic_energy": "Ca 74%, O 23%"}, {"frequency_cm-1": 212, "symmetry": "B1u (∥ c)", "relative_intensity": 0, "raman_active": false, "kinetic_energy": "O 73%, Ca 18%"}, {"frequency_cm-1": 228, "symmetry": "Ag", "relative_intensity": null, "raman_active": true, "kinetic_energy": "O 89%"}, {"frequency_cm-1": 262, "symmetry": "B2u (∥ b)", "relative_intensity": 0, "raman_active": false, "kinetic_energy": "O 75%, Ti 23%"}, {"frequency_cm-1": 271, "symmetry": "B3u (∥ a)", "relative_intensity": 0, "raman_active": false, "kinetic_energy": "O 88%"}, {"frequency_cm-1": 278, "symmetry": "B1u (∥ c)", "relative_intensity": 0, "raman_active": false, "kinetic_energy": "O 94%"}, {"frequency_cm-1": 297, "symmetry": "B2u (∥ b)", "relative_intensity": 0, "raman_active": false, "kinetic_energy": "O 85%"}, {"frequency_cm-1": 299, "symmetry": "B2u (∥ b)", "relative_intensity": 0, "raman_active": false, "kinetic_energy": "O 72%, Ti 26%"}, {"frequency_cm-1": 300, "symmetry": "B3u (∥ a)", "relative_intensity": 0, "raman_active": false, "kinetic_energy": "O 84%, Ti 16%"}, {"frequency_cm-1": 333, "symmetry": "B1g", "relative_intensity": null, "raman_active": true, "kinetic_energy": "O 100%"}, {"frequency_cm-1": 336, "symmetry": "B2u (∥ b)", "relative_intensity": 0, "raman_active": false, "kinetic_energy": "O 91%"}, {"frequency_cm-1": 340, "symmetry": "B3g", "relative_intensity": null, "raman_active": true, "kinetic_energy": "O 95%"}, {"frequency_cm-1": 347, "symmetry": "Ag", "relative_intensity": null, "raman_active": true, "kinetic_energy": "O 99%"}, {"frequency_cm-1": 350, "symmetry": "B2g", "relative_intensity": null, "raman_active": true, "kinetic_energy": "O 100%"}, {"frequency_cm-1": 418, "symmetry": "B1u (∥ c)", "relative_intensity": 1, "raman_active": false, "kinetic_energy": "Ti 98%", "motion": "stretches Ti–O"}, {"frequency_cm-1": 428, "symmetry": "B3u (∥ a)", "relative_intensity": 2, "raman_active": false, "kinetic_energy": "Ti 98%", "motion": "stretches Ti–O"}, {"frequency_cm-1": 439, "symmetry": "Au", "relative_intensity": null, "raman_active": false, "kinetic_energy": "O 95%", "motion": "stretches Ti–O"}, {"frequency_cm-1": 445, "symmetry": "Au", "relative_intensity": null, "raman_active": false, "kinetic_energy": "Ti 94%", "motion": "stretches Ti–O"}, {"frequency_cm-1": 450, "symmetry": "Ag", "relative_intensity": null, "raman_active": true, "kinetic_energy": "O 100%"}, {"frequency_cm-1": 454, "symmetry": "B3g", "relative_intensity": null, "raman_active": true, "kinetic_energy": "O 99%"}, {"frequency_cm-1": 458, "symmetry": "B1g", "relative_intensity": null, "raman_active": true, "kinetic_energy": "O 99%"}, {"frequency_cm-1": 483, "symmetry": "B2g", "relative_intensity": null, "raman_active": true, "kinetic_energy": "O 100%", "motion": "stretches Ti–O"}, {"frequency_cm-1": 483, "symmetry": "Ag", "relative_intensity": null, "raman_active": true, "kinetic_energy": "O 100%"}, {"frequency_cm-1": 483, "symmetry": "B2u (∥ b)", "relative_intensity": 0, "raman_active": false, "kinetic_energy": "Ti 66%, O 26%"}, {"frequency_cm-1": 484, "symmetry": "B2g", "relative_intensity": null, "raman_active": true, "kinetic_energy": "O 100%", "motion": "stretches Ti–O"}, {"frequency_cm-1": 491, "symmetry": "B3u (∥ a)", "relative_intensity": 0, "raman_active": false, "kinetic_energy": "Ti 64%, O 32%"}, {"frequency_cm-1": 491, "symmetry": "Au", "relative_intensity": null, "raman_active": false, "kinetic_energy": "O 99%", "motion": "stretches Ti–O"}, {"frequency_cm-1": 501, "symmetry": "B1u (∥ c)", "relative_intensity": 0, "raman_active": false, "kinetic_energy": "O 100%", "motion": "stretches Ti–O"}, {"frequency_cm-1": 506, "symmetry": "B1g", "relative_intensity": null, "raman_active": true, "kinetic_energy": "O 100%", "motion": "stretches Ti–O"}, {"frequency_cm-1": 524, "symmetry": "B3u (∥ a)", "relative_intensity": 11, "raman_active": false, "kinetic_energy": "O 89%", "motion": "stretches Ti–O"}, {"frequency_cm-1": 528, "symmetry": "B1u (∥ c)", "relative_intensity": 13, "raman_active": false, "kinetic_energy": "O 99%", "motion": "stretches Ti–O"}, {"frequency_cm-1": 536, "symmetry": "B2u (∥ b)", "relative_intensity": 15, "raman_active": false, "kinetic_energy": "O 100%", "motion": "stretches Ti–O"}, {"frequency_cm-1": 553, "symmetry": "B2u (∥ b)", "relative_intensity": 0, "raman_active": false, "kinetic_energy": "Ti 53%, O 46%"}, {"frequency_cm-1": 742, "symmetry": "B3g", "relative_intensity": null, "raman_active": true, "kinetic_energy": "O 98%", "motion": "stretches Ti–O"}, {"frequency_cm-1": 792, "symmetry": "B1g", "relative_intensity": null, "raman_active": true, "kinetic_energy": "O 100%", "motion": "stretches Ti–O"}, {"frequency_cm-1": 823, "symmetry": "B2g", "relative_intensity": null, "raman_active": true, "kinetic_energy": "O 100%", "motion": "stretches Ti–O"}]}}, "ground_state": {"method": "r²SCAN", "program": "dft", "energy_above_hull_meV_per_atom": 15, "magnetic_order": "none"}, "notes_on_the_results": {"notes": ["The second strongest line, at 112i cm⁻¹, is 92% as strong as the strongest, so a small error could make them change places. No line or strength counts as a value, since the structure is unstable.", "The Born charges, as means over directions and each element's atoms, are 2.47 for Sr, 2.49 for Ca, 7.00 for Ti and −3.16 for O. A line's dipole needn't follow from the mean Born charges, since their principal values run from −5.71 to −1.93 for O.", "An imaginary frequency means that in r²SCAN the crystal would distort along that vibration. Moving the atoms along the vibration at 112i cm⁻¹ would lower the space group to Ama2."]}, "run_times": {"this_property": ["r²SCAN DFPT Γ-point phonons, permittivity and Born charges with their ground state (20 atoms, 72 k-points, further k-points of its own for the field's response): 51 s on 16 vCPUs (AMD EPYC)."]}}